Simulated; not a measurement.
{"formula": "Ni5O8", "space_group": "R-3m", "property": "effective masses", "method": {"name": "r²SCAN+U without spin–orbit coupling or phonons, as the bare bands' conductivity masses, averaged over each edge's carriers at 300 K", "program": "The DFT code and BoltzTraP2 26.3.1", "known_error": "We have no test on magnets, whose masses depend strongly on the functional and the U."}, "notes": ["A carrier's mass is the harmonic mean over directions.", "The distance to the next band is the least at one k-point, among the states within 0.1 eV of the edge.", "A density-of-states mass is that of one band with both spins which would hold as many carriers.", "The moments are held in their order, which a real crystal may have lost at 300 K. Another order, even of nearly the same energy, can halve or double a heavy mass.", "These masses can depend strongly on the U, and with the same U two codes differed by a quarter in one of our tests. Real carriers in such a crystal may hop as small polarons, which are left out.", "Coordinates of k are in the reciprocal axes of the conventional cell.", "The remaining notes are on the crystal's structure and ground state.", "In our tests on oxides of divalent Mn or Ni, the gap in r²SCAN with a U was mostly too narrow, by up to 1.8 eV.", "r²SCAN+U can choose the wrong magnetic order, or give one to a crystal that really has none."], "caution": "Some of these results are doubtful; see the notes after them.", "structure": {"cell": {"a": 5.65, "c": 14.461}, "sites": [["Ni", "3a", 0, 0, 0], ["Ni", "3b", 0, 0, 0.5], ["Ni", "9d", 0.5, 0, 0.5], ["O", "6c", 0, 0, 0.2322], ["O", "18h", 0.1537, 0.8463, 0.0973]], "relaxed_in": "r²SCAN+U (U = 2.4 eV on Ni)", "starting_structure": "a calculated one, made by putting other elements into a structure from the Materials Project or the Crystallography Open Database and relaxing it with the learned potential PET-OMat"}, "values": {"electron_mass_mₑ": 1.2, "electron_masses_by_direction_mₑ": {"in the ab plane": 1.1, "along c": 1.4}, "electron_density_of_states_mass_mₑ": 1.9, "effective_density_of_conduction_states_at_300_K_per_cm3": 6.7e+19, "conduction_bottom_at": "zone-boundary point k = (0, 0.5, 1)", "distance_to_the_next_conduction_band_of_its_spin_eV": 0.15, "distance_to_the_conduction_bottom_of_the_other_spin_eV": 0.02, "hole_mass_mₑ": 2.0, "hole_masses_by_direction_mₑ": {"in the ab plane": 1.8, "along c": 2.9}, "hole_density_of_states_mass_mₑ": 2.8, "effective_density_of_valence_states_at_300_K_per_cm3": 1.2e+20, "valence_top_at": "zone-boundary point k = (0, 0, 1.5)", "distance_to_the_next_valence_band_of_its_spin_eV": 0.0, "distance_to_the_valence_top_of_the_other_spin_eV": 0.27}, "ground_state": {"method": "r²SCAN+U", "program": "dft", "energy_above_hull_meV_per_atom": 59, "magnetic_order": "ferrimagnetic"}, "notes_on_the_results": {"notes": ["Two bands of one spin meet at the valence top.", "The gap of these bands, 0.94 eV, is well under HSE06's, 2.04, but HSE06 can overstate the gaps of such compounds, so either may be the nearer.", "The remaining notes are on the crystal's structure and ground state.", "Its opposed Ni moments are equal, as in an antiferromagnet, and it counts as ferrimagnetic only because no symmetry relates their sites."]}, "run_times": {"this_property": ["r²SCAN+U single point with band energies, 6 runs (13 atoms, 7×7×7 k-mesh, spin-polarised): from 11 s (bands at 29 k-points) to 30 s (bands at 320 k-points) on 16 vCPUs (AMD EPYC), summing to 1.8 min.", "BoltzTraP2, band interpolation and Boltzmann transport (13 atoms, 10 bands, 583 irreducible k-points): 37 s on 4 vCPUs (AMD EPYC).", "Together these used 31 vCPU-minutes."]}}